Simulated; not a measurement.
{"formula": "CsMnF4·2H2O", "space_group": "C2/c", "property": "effective masses", "method": {"name": "r²SCAN+U without spin–orbit coupling or phonons, as the bare bands' conductivity masses, averaged over each edge's carriers at 300 K", "program": "The DFT code and BoltzTraP2 26.3.1"}, "notes": ["A carrier's mass is the harmonic mean over directions.", "The distance to the next band is the least at one k-point, among the states within 0.1 eV of the edge.", "A density-of-states mass is that of one band with both spins which would hold as many carriers.", "The moments are held in their order, which a real crystal may have lost at 300 K. Another order, even of nearly the same energy, can halve or double a heavy mass.", "Values are capped at 50 mₑ. A heavier mass is only rough, and the interpolation's noise can make it far too light.", "These masses can depend strongly on the U, and with the same U two codes differed by a quarter in one of our tests. Real carriers in such a crystal may hop as small polarons, which are left out.", "The remaining notes are on the crystal's structure and ground state.", "A measured crystal that otherwise matches it is reported with a distortion to a lower symmetry, which the calculated one lacks.", "In our tests on five chlorides and bromides, the gap in r²SCAN with a U was up to 1.5 eV too narrow. We have tested no fluoride, whose gap may be several eV too narrow.", "r²SCAN+U can choose the wrong magnetic order, or give one to a crystal that really has none."], "caution": "Some of these results are doubtful; see the notes after them.", "values": {"electron_mass_mₑ": 28, "electron_masses_by_direction_mₑ": {"along a": 13, "along b": 32, "normal to the ab plane": "over 50"}, "electron_density_of_states_mass_mₑ": 15, "effective_density_of_conduction_states_at_300_K_per_cm3": 1.5e+21, "conduction_bottom_at": "Γ", "distance_to_the_next_conduction_band_of_its_spin_eV": 0.0, "distance_to_the_conduction_bottom_of_the_other_spin_eV": 1.97, "hole_mass_mₑ": 16, "hole_masses_by_direction_mₑ": {"at 13° from the normal to the ab plane": 10, "at 13° from a": 17, "along b": 31}, "hole_density_of_states_mass_mₑ": 8.1, "effective_density_of_valence_states_at_300_K_per_cm3": 5.8e+20, "valence_top_at": "Γ", "distance_to_the_next_valence_band_of_its_spin_eV": 0.0, "distance_to_the_valence_top_of_the_other_spin_eV": 1.65}, "structure": {"cell": {"a": 11.971, "b": 6.576, "c": 9.31, "beta": 122.56}, "sites": [["Cs", "4e", 0, 0.2205, 0.25], ["Mn", "4c", 0.25, 0.25, 0], ["O", "8f", 0.1269, 0.3563, 0.7311], ["H", "8f", 0.0465, 0.2831, 0.6474], ["H", "8f", 0.1698, 0.405, 0.6728], ["F", "8f", 0.0968, 0.1675, 0.9885], ["F", "8f", 0.2326, 0.4899, 0.5644]], "relaxed_in": "r²SCAN+U (U = 1.7 eV on Mn)", "starting_structure": "a measured one from the Crystallography Open Database"}, "ground_state": {"method": "r²SCAN+U", "program": "dft", "energy_above_hull_meV_per_atom": 0, "magnetic_order": "ferromagnetic", "kind_of_order_is_decided_in_this_method": false}, "notes_on_the_results": {"notes": ["Electrons, whose edge lies at Γ: 13.2 mₑ along a, 32.4 along b and 500 normal to the ab plane, with a harmonic mean of 27.5. Their density-of-states mass, that of one band with both spins which would hold as many carriers as all their valleys do, is 15.1 mₑ. At the edge's own wavevector, the next band of its spin lies 0.03 eV higher. Among the states within 0.1 eV of the edge, that vertical distance falls to zero. The other spin's edge lies about 1.97 eV higher.", "The gap of these bands, 2.32 eV, is well under HSE06's, 4.11, but HSE06 can overstate the gaps of such compounds, so either may be the nearer.", "The remaining notes are on the crystal's structure and ground state.", "The crystal's relaxation began in space group C2 with 24 atoms in the primitive cell, and ended within 0.03 Å of the higher symmetry of space group C2/c.", "The magnetic order is undecided, since the lowest states are too close to rank with confidence.", "The gap depends on the order: in r²SCAN+U and on the same k-points, another state, with opposed spins and no net moment, has a gap that is 0.08 eV wider."], "on_the_method": {"known_error": "We have no test on magnets or on bands as narrow as its electrons' and holes', whose masses depend strongly on the functional and the U, and whose real carriers often hop as small polarons."}}, "run_times": {"this_property": ["r²SCAN+U single point with band energies, 4 runs (24 atoms, 144 k-points, spin-polarised): from 29 s (bands at 57 k-points) to 54 s (bands at 198 k-points) on 16 vCPUs (AMD EPYC), summing to 3.1 min.", "BoltzTraP2, band interpolation and Boltzmann transport (24 atoms, 4 bands, 223 irreducible k-points): 3 s on 4 vCPUs (AMD EPYC).", "Together these used 50 vCPU-minutes."]}}